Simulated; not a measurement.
{"formula": "Nb3ZnC", "space_group": "Cmcm", "property": "plasma frequency and Fermi velocity", "method": {"name": "r²SCAN", "program": "The DFT code and BoltzTraP2 26.3.1", "known_error": "In our tests on 28 metals, its plasma frequencies missed the measured ones by 13% in the median and were mostly too high, most of all in the magnets Fe and FeSn, at 1.7 and 2.6 times the measured."}, "notes": ["BoltzTraP2 interpolated the bands from 648 irreducible k-points. The sums over the Fermi surface are at 300 K, without spin–orbit coupling. The plasma frequency is Drude's, unscreened. All electrons are taken to have one mean free path λ, which isn't calculated. Correlations that make electrons heavier are left out."], "values": {"plasma_frequency_eV": 3.27, "rms_fermi_velocity_1e5_m_per_s": 3.24, "resistivity_times_mean_free_path_1e-16_ohm_m2": 15.6, "lowest_plasma_frequency_eV": 2.37, "highest_plasma_frequency_eV": 4.46, "resistivity_times_mean_free_path_along_best_axis_1e-16_ohm_m2": 8.94, "resistivity_times_mean_free_path_along_worst_axis_1e-16_ohm_m2": 26.5}, "structure": {"cell": {"a": 3.242, "b": 10.77, "c": 8.491}, "sites": [["Nb", "4c", 0, 0.0502, 0.25], ["Nb", "8f", 0, 0.3693, 0.0483], ["Zn", "4c", 0, 0.7461, 0.25], ["C", "4a", 0, 0, 0]], "relaxed_in": "r²SCAN", "starting_structure": "a calculated one, made by putting other elements into a structure from the Materials Project or the Crystallography Open Database and relaxing it with the learned potential PET-OMat"}, "ground_state": {"method": "r²SCAN", "program": "dft", "energy_above_hull_meV_per_atom": 31, "magnetic_order": "none"}, "notes_on_the_results": {"notes": ["The plasma frequency is 4.46 eV along a, 2.57 along b and 2.37 along c, with a root mean square of 3.27. On their own k-mesh, these sums have 0.58 states per eV and atom at the Fermi level.", "The resistivity times λ is 8.94 × 10⁻¹⁶ Ω m² along a, 23.6 along b and 26.5 along c, with a harmonic mean of 15.6."]}, "run_times": {"this_property": ["r²SCAN single point with band energies, 5 runs (10 atoms, 288 k-points): from 7 s (bands at 114 k-points) to 14 s (bands at 648 k-points) on 16 vCPUs (AMD EPYC), summing to 58 s.", "BoltzTraP2, band interpolation and Boltzmann transport, 3 runs (10 atoms, 6 bands): from 3 s (114 irreducible k-points) to 4 s (648 irreducible k-points) on 4 vCPUs (AMD EPYC), summing to 10 s.", "Together these used 16 vCPU-minutes."]}}